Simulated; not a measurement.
{"material": "amorphous SiO₂/largely crystalline HfO₂ with an oxide layer of 75% Ba and 25% Sc", "family": "dipole layers between amorphous silica and largely crystalline hafnia", "design": {"dopant": "Ba", "codopant": "Sc", "share": 25}, "added_cations_1e14_per_cm2": {"Ba": 5.44, "Sc": 1.81}, "method": "Learned potentials made this structure. NEP89 quenched the two films, and PET-MAD relaxed them, and then, with every mass set to 25 u, melted the middle of the stack at 5000 K, held it at 3200 K for 4.5 ps, cooled it to 1400 K in 9 ps and then to 100 K, and relaxed it. r²SCAN at 500 eV (PAW, Γ point, dipole correction) then relaxed it for up to 12 steps, towards 0.12 eV/Å. Atoms tagged 0 stayed where the potentials put them, and those tagged 2 moved as one body. The undoped stacks' and crystalline oxides' values were calculated beforehand in the DFT code, with the same PAW files. A threshold shift is the vacuum step of a blank, which is the same stack with a layer of HfO₂, less this stack's.", "check_against_measurements": "This method missed its check: for six elements, differences between mean shifts were 0.32 V off, where 0.25 was allowed and predicting no change gives 0.44. That supports a large change's direction, and not its size. The other quantities are unchecked. No measured shift was compared for Ba. Measured with Sc alone, in other stacks: −0.05 V for a whole film of its oxide, with fixed charge taken out (Adachi et al., ECS Transactions 11(4), 157, 2007).", "limits": "There is no silicon channel, gate metal or fixed charge, and the layer was put at the interface by hand. The potentials have no explicit long-range electrostatics. PET-MAD's energies favour large dipoles more than r²SCAN's do, so it probably exaggerates differences between layers. The slab's free faces can set its gap. The melt's height is fixed by an assumed volume for each oxide, which the added thickness mostly repeats.", "note": "This is one small glass. Its step scatters from glass to glass by 0.6 to 1.2 V, depending on the layer, so only the mean of many is a prediction. A state's shares are as the DFT code divides it among the atoms, and another division would give other shares.", "zero_of_the_shifts": "The blank only adds HfO₂ to HfO₂, which should shift nothing, yet its vacuum step lies 0.26 ± 0.05 V from that of the stack with no layer, for an unknown cause. So the zero of these shifts is unsure by about that much, and those from the blank were mostly more negative than the measured ones.", "threshold_shift_of_all_cells_V": {"mean": -1.13, "standard_error": 0.088, "cells": 126, "mean_from_the_stack_with_no_layer": -0.873}, "left_out_of_the_mean_because": "the gap was under 0.2 eV", "r2SCAN": {"vacuum_step_hafnia_less_silica_eV": -0.577, "slab_gap_eV": 0.153, "highest_filled_state_shares": {"O": 0.95, "Si": 0.01, "Hf": 0.04, "Sc": 0.0, "Ba": 0.01}, "lowest_empty_state_shares": {"O": 0.97, "Si": 0.0, "Hf": 0.03, "Sc": 0.0, "Ba": 0.01}, "threshold_shift_V": -0.811, "largest_force_left_eV_per_angstrom": 1.458, "dopants": {"Ba": {"effective_coordination_number": 5.35, "oxygen_bond_angstrom": 2.683, "share_of_its_oxygens_on_Si": 0.57, "share_of_its_oxygens_on_Hf": 0.53}, "Sc": {"effective_coordination_number": 4.57, "oxygen_bond_angstrom": 2.073, "share_of_its_oxygens_on_Si": 0.7, "share_of_its_oxygens_on_Hf": 0.3}}, "Si_O_Si_bridges": 39, "oxygens_on_one_Si": 16, "O_O_bonds": 0}, "structure_from_the_learned_potentials": {"cell_angstrom": [10.5, 10.5, 29.0], "elements": "O O O Si O O Si Si O O O O O O Si O O Si Si O O O Si O O Si Si Si Si O O O Si Si O O O O O O O O O Si O Si O O O O O O Si Si Si O Si O Si O Si O O Si O Si Si O O O O O O O Hf O O O Hf O O O Hf O O O O Hf Hf Hf O Hf Hf Hf O Hf Hf O Hf O Hf Hf O O O Hf Hf O O O O O Hf O O O Hf O O O Hf Hf O Hf O Hf Hf O O O O O O O O O Hf O O O O O O O O O Sc Ba O Ba O Ba O Ba Ba Ba O Sc O O O", "tags": "00101011101100111000011000001111010101111000110011001100011111110000110021212221121112122211212111211121221221111212221222212111111222112222121211111111111111111", "positions_angstrom": [[1.993, 1.491, 8.652], [4.124, 2.274, 7.255], [7.445, 8.548, 12.234], [9.264, 4.665, 5.731], [4.969, 8.419, 12.624], [5.684, 2.677, 5.224], [5.182, 10.349, 9.251], [4.01, 4.061, 10.993], [8.7, 9.058, 9.923], [8.797, 4.752, 7.285], [6.341, 8.748, 14.755], [0.934, 5.648, 9.32], [2.145, 7.383, 7.715], [10.11, 0.345, 8.407], [6.022, 5.824, 9.794], [0.597, 6.238, 11.84], [3.856, 3.028, 12.195], [0.971, 0.713, 7.645], [4.201, 2.12, 5.649], [4.209, 0.537, 5.287], [8.827, 8.846, 5.74], [3.43, 2.1, 16.073], [8.646, 10.438, 9.034], [0.707, 1.694, 6.362], [6.186, 9.282, 5.72], [2.077, 8.446, 6.482], [9.853, 7.606, 6.05], [4.667, 9.713, 6.108], [0.178, 10.207, 16.431], [9.981, 9.58, 15.098], [7.422, 1.682, 11.727], [6.676, 4.928, 8.591], [0.854, 7.152, 8.68], [7.509, 1.637, 10.161], [7.365, 2.613, 7.354], [2.393, 8.256, 11.968], [4.688, 10.034, 7.696], [4.775, 6.806, 9.594], [10.369, 8.646, 12.587], [0.773, 8.138, 9.977], [10.493, 9.328, 17.768], [10.065, 7.369, 7.677], [2.804, 2.816, 5.076], [7.881, 3.848, 8.272], [3.872, 10.173, 10.191], [2.346, 1.332, 15.154], [1.689, 9.894, 7.087], [1.978, 3.761, 7.353], [5.986, 1.254, 9.488], [7.275, 6.764, 10.344], [3.549, 8.567, 5.807], [7.71, 10.076, 7.744], [10.089, 8.226, 14.183], [1.265, 5.086, 10.835], [2.926, 2.761, 8.222], [8.186, 3.61, 5.058], [1.425, 3.113, 5.968], [6.112, 9.142, 9.95], [6.369, 7.895, 13.362], [0.466, 6.24, 18.599], [7.409, 8.364, 10.632], [1.198, 2.443, 14.8], [1.721, 0.058, 15.993], [0.894, 7.852, 11.613], [9.304, 6.249, 5.314], [7.235, 2.443, 5.732], [7.643, 9.903, 6.133], [7.726, 0.898, 5.442], [8.219, 3.084, 9.649], [3.525, 3.356, 9.569], [0.268, 4.088, 5.397], [0.856, 7.983, 5.499], [8.37, 4.798, 23.89], [7.099, 5.07, 19.328], [1.826, 3.045, 23.514], [5.018, 1.533, 20.304], [8.368, 1.299, 23.886], [0.354, 10.046, 22.128], [9.741, 8.296, 22.415], [2.185, 10.494, 18.963], [2.353, 5.406, 16.509], [0.352, 3.048, 22.127], [0.696, 6.705, 16.675], [7.243, 7.65, 19.61], [9.775, 4.846, 20.341], [3.077, 10.053, 21.931], [2.249, 8.022, 17.13], [1.826, 10.046, 23.516], [1.827, 6.545, 23.51], [7.077, 6.546, 23.518], [1.308, 3.153, 17.843], [0.108, 3.157, 19.523], [4.493, 8.298, 22.412], [3.268, 8.824, 18.671], [3.121, 8.298, 23.882], [10.344, 3.207, 16.281], [5.577, 6.588, 19.341], [4.67, 8.292, 20.187], [7.073, 3.045, 23.514], [1.844, 8.355, 20.147], [2.868, 4.484, 18.199], [4.837, 1.492, 17.353], [0.678, 1.297, 23.942], [4.557, 3.399, 18.209], [3.121, 4.795, 23.88], [9.74, 1.296, 22.415], [5.903, 3.279, 19.831], [5.929, 8.3, 23.942], [5.602, 3.045, 22.124], [4.557, 10.083, 17.677], [10.185, 1.244, 20.201], [9.984, 1.117, 16.708], [7.918, 1.513, 16.853], [3.079, 6.548, 21.926], [5.506, 4.678, 10.869], [5.605, 6.548, 22.128], [4.488, 1.295, 22.414], [0.68, 4.799, 23.94], [5.674, 7.27, 17.475], [8.328, 10.046, 21.931], [7.076, 10.046, 23.514], [9.738, 4.797, 22.415], [8.371, 8.296, 23.888], [1.586, 6.386, 20.237], [0.68, 8.294, 23.941], [8.774, 6.458, 19.291], [0.497, 9.844, 19.676], [3.247, 6.386, 18.992], [6.724, 1.979, 18.386], [9.249, 3.155, 18.051], [10.466, 5.042, 15.568], [8.327, 6.546, 21.932], [0.355, 6.546, 22.12], [5.928, 4.796, 23.939], [4.735, 4.816, 20.35], [8.891, 6.953, 17.324], [4.492, 4.796, 22.41], [5.927, 1.296, 23.941], [3.074, 3.042, 21.927], [3.119, 1.298, 23.89], [6.313, 6.316, 13.53], [8.324, 3.05, 21.93], [9.793, 8.163, 20.291], [5.607, 10.047, 22.122], [8.541, 2.873, 15.424], [2.896, 5.288, 11.167], [4.093, 8.217, 10.895], [8.308, 4.909, 13.663], [0.961, 7.487, 14.711], [5.753, 0.899, 13.388], [7.702, 10.023, 17.139], [2.019, 1.252, 11.562], [8.785, 7.362, 14.458], [2.229, 4.739, 13.984], [6.78, 10.076, 19.729], [3.504, 8.616, 14.995], [1.844, 4.345, 19.964], [7.343, 8.145, 16.52], [3.061, 0.642, 13.881], [0.847, 3.646, 11.312], [6.132, 1.477, 15.868]]}, "structure_after_r2SCAN": {"cell_angstrom": [10.5, 10.5, 29.0], "elements": "O O O Si O O Si Si O O O O O O Si O O Si Si O O O Si O O Si Si Si Si O O O Si Si O O O O O O O O O Si O Si O O O O O O Si Si Si O Si O Si O Si O O Si O Si Si O O O O O O O Hf O O O Hf O O O Hf O O O O Hf Hf Hf O Hf Hf Hf O Hf Hf O Hf O Hf Hf O O O Hf Hf O O O O O Hf O O O Hf O O O Hf Hf O Hf O Hf Hf O O O O O O O O O Hf O O O O O O O O O Sc Ba O Ba O Ba O Ba Ba Ba O Sc O O O", "tags": "00101011101100111000011000001111010101111000110011001100011111110000110021212221121112122211212111211121221221111212221222212111111222112222121211111111111111111", "positions_angstrom": [[1.993, 1.491, 8.652], [4.124, 2.274, 7.255], [7.407, 8.568, 12.159], [9.264, 4.665, 5.731], [4.992, 7.762, 12.441], [5.684, 2.677, 5.224], [5.18, 10.36, 9.247], [4.008, 4.093, 10.951], [8.688, 9.044, 9.889], [8.797, 4.752, 7.285], [6.224, 8.651, 14.572], [0.897, 5.665, 9.338], [2.145, 7.383, 7.715], [10.11, 0.345, 8.407], [6.0, 5.826, 9.712], [0.611, 6.356, 11.838], [3.846, 3.118, 12.197], [0.971, 0.713, 7.645], [4.201, 2.12, 5.649], [4.209, 0.537, 5.287], [8.827, 8.846, 5.74], [3.846, 2.235, 15.515], [8.654, 10.432, 9.017], [0.707, 1.694, 6.362], [6.186, 9.282, 5.72], [2.077, 8.446, 6.482], [9.853, 7.606, 6.05], [4.667, 9.713, 6.108], [0.48, 10.427, 16.107], [10.358, 10.175, 14.617], [7.562, 1.798, 11.715], [6.65, 4.885, 8.561], [0.854, 7.152, 8.68], [7.58, 1.653, 10.143], [7.365, 2.613, 7.354], [2.436, 8.337, 11.908], [4.688, 10.034, 7.696], [4.751, 6.765, 9.395], [10.375, 8.829, 12.368], [0.822, 8.192, 9.917], [10.708, 9.214, 17.172], [10.065, 7.369, 7.677], [2.804, 2.816, 5.076], [7.881, 3.848, 8.272], [3.893, 10.168, 10.207], [2.613, 1.439, 14.83], [1.689, 9.894, 7.087], [1.978, 3.761, 7.353], [6.019, 1.234, 9.557], [7.256, 6.758, 10.265], [3.549, 8.567, 5.807], [7.71, 10.076, 7.744], [10.221, 8.668, 13.999], [1.243, 5.164, 10.859], [2.926, 2.761, 8.222], [8.186, 3.61, 5.058], [1.425, 3.113, 5.968], [6.071, 9.099, 9.901], [6.446, 7.708, 13.245], [0.524, 6.484, 18.353], [7.386, 8.354, 10.562], [1.469, 2.556, 14.523], [2.059, 0.267, 15.841], [0.948, 7.948, 11.541], [9.304, 6.249, 5.314], [7.235, 2.443, 5.732], [7.643, 9.903, 6.133], [7.726, 0.898, 5.442], [8.285, 3.103, 9.627], [3.516, 3.342, 9.575], [0.268, 4.088, 5.397], [0.856, 7.983, 5.499], [8.454, 4.916, 23.462], [7.153, 5.246, 19.148], [1.91, 3.163, 23.086], [5.154, 1.637, 19.848], [8.452, 1.417, 23.457], [0.439, 10.164, 21.7], [9.825, 8.413, 21.987], [2.139, 10.7, 18.588], [2.465, 5.533, 16.359], [0.437, 3.165, 21.698], [0.702, 6.902, 16.386], [7.322, 7.825, 18.682], [9.819, 4.883, 19.93], [3.162, 10.171, 21.502], [2.504, 8.175, 16.891], [1.911, 10.164, 23.088], [1.911, 6.663, 23.081], [7.162, 6.664, 23.089], [1.576, 3.187, 17.552], [0.26, 3.25, 19.167], [4.577, 8.416, 21.984], [3.356, 9.153, 18.386], [3.205, 8.416, 23.454], [10.659, 3.381, 15.967], [5.552, 6.641, 19.184], [4.789, 8.458, 19.826], [7.158, 3.163, 23.086], [1.763, 8.533, 19.767], [3.074, 4.534, 17.934], [5.146, 1.658, 16.934], [0.762, 1.415, 23.514], [4.8, 3.512, 17.769], [3.205, 4.913, 23.452], [9.825, 1.414, 21.986], [6.081, 3.362, 19.479], [6.014, 8.418, 23.514], [5.687, 3.163, 21.696], [4.704, 10.303, 17.411], [10.181, 1.345, 19.778], [10.318, 1.243, 16.726], [8.254, 1.669, 16.527], [3.163, 6.666, 21.498], [5.488, 4.735, 10.847], [5.689, 6.666, 21.699], [4.572, 1.413, 21.986], [0.764, 4.917, 23.512], [5.948, 7.353, 17.318], [8.413, 10.164, 21.503], [7.16, 10.164, 23.086], [9.823, 4.914, 21.987], [8.455, 8.414, 23.46], [1.83, 6.541, 19.862], [0.764, 8.411, 23.512], [8.935, 6.49, 18.908], [0.454, 9.979, 19.202], [3.476, 6.536, 18.669], [6.985, 2.127, 18.035], [9.462, 3.418, 17.651], [10.674, 5.216, 15.224], [8.411, 6.664, 21.504], [0.439, 6.664, 21.692], [6.013, 4.914, 23.511], [4.73, 4.822, 19.908], [9.06, 6.849, 16.933], [4.576, 4.914, 21.982], [6.011, 1.414, 23.512], [3.158, 3.16, 21.499], [3.204, 1.416, 23.462], [6.861, 6.204, 13.569], [8.409, 3.168, 21.502], [9.616, 8.355, 19.809], [5.691, 10.165, 21.693], [8.987, 2.857, 15.038], [2.888, 5.328, 11.101], [4.095, 8.133, 10.739], [8.805, 4.823, 13.186], [1.03, 7.833, 14.547], [5.804, 0.964, 13.131], [8.019, 10.146, 16.76], [1.86, 1.336, 11.492], [8.909, 7.974, 14.535], [2.706, 4.838, 13.902], [6.928, 10.236, 19.347], [3.543, 8.726, 14.61], [1.905, 4.532, 19.608], [7.684, 8.278, 16.113], [3.14, 0.616, 13.554], [0.75, 3.766, 11.373], [6.49, 1.568, 15.514]]}, "run_times": ["melt and quench of 2 cells with the learned potential PET-MAD, 64 runs (161 atoms): 2,143 to 4,355 s each on 4 vCPUs (AMD EPYC, Intel Xeon).", "r²SCAN relaxation, 127 runs (161 atoms): 105 to 1,159 s each on 16 vCPUs (AMD EPYC, Intel Xeon).", "HSE06 single point, 4 runs (161 atoms): 403 to 1,160 s each on 16 vCPUs (AMD EPYC, Intel Xeon)."]}